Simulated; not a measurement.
{"formula": "Ge2As2Se5", "space_group": "P-3m1", "property": "point defect", "of": {"defect": "Se vacancy", "site": ["Se", "2d", "1/3", "2/3", 0.408]}, "method": {"name": "r²SCAN+rVV10 supercell at one k-point, searched from several starting structures in PBEsol, corrected for its size, and set against HSE06's band edges", "program": "VASP 6.6.1, with our DFT code for the band edges and the permittivity, and pydefect 0.10.1 for the correction", "known_error": "Seven anion vacancies' levels were 0.6 eV from measured ones on average; formation energies were 0.5 eV off for Schottky and Frenkel pairs, nearly all in halides, and a like calculation of neutral oxygen vacancies was 0.8 eV off."}, "caution": "Some of these results are doubtful; see the notes after them.", "values": {"host_band_gap_eV": 0.74, "stable_charges": [2, 0], "further_charges_may_be_stable": true, "transition_levels": [{"charges": "+2/0", "above_valence_band_eV": 0.21, "below_conduction_band_eV": 0.53}], "formation_energy_with_fermi_level_at_valence_band_top_eV": {"+2": 0.12, "+1": 0.56, "0": 0.54}, "formation_energy_with_fermi_level_in_mid_gap_eV": 0.54, "growth_for_these_energies": {"favours_the_defect": "most", "chemical_potentials_from_elements_at_0_K_eV": {"Se": -0.23}, "in_equilibrium_with": ["the phases into which the crystal would decompose, in its place", "elemental As", "solid As₂Se₃ from the Materials Project"]}}, "structure": {"cell": {"a": 3.849, "c": 15.819}, "sites": [["Ge", "2d", "1/3", "2/3", 0.1059], ["As", "2c", 0, 0, 0.3195], ["Se", "1a", 0, 0, 0], ["Se", "2d", "1/3", "2/3", 0.408], ["Se", "2d", "1/3", "2/3", 0.7919]], "relaxed_in": "r²SCAN+rVV10", "starting_structure": "a calculated one from the Alexandria database"}, "ground_state": {"method": "r²SCAN+rVV10", "program": "our DFT code", "energy_above_hull_meV_per_atom": 98, "magnetic_order": "none"}, "notes_on_the_results": {"notes": ["By its imaginary polar vibration the perfect crystal would distort at 0 K, and these numbers are for the undistorted form.", "Charges from +2 to 0 were calculated, in a supercell of 63 atoms whose images lie 10.2 Å apart. There, at one mean-value k-point, away from Γ, VASP relaxed nine defect structures with PBEsol, and then, with r²SCAN+rVV10, the best at each charge that the defect held. A relaxation stops, often at its first step in the second functional, once it is predicted to gain under 4 meV more in the first or 8 meV in the second, and that gain is counted. One that runs out of steps may have up to 50 meV left. The size correction (after Kumagai and Oba) uses a static permittivity taken as 37 to over 200 by axis. In our DFT code's perturbation theory with r²SCAN a polar vibration is imaginary, at 81i cm⁻¹, so the crystal has no static permittivity of its own, and that vibration is taken as real and very soft. Of three sites it is on the one that is lowest at a charge of +2, by 0.19 and 0.29 eV in PBEsol. Its other charges were started only there, and on another site its levels may differ.", "Aligned by the mean electrostatic potential, HSE06's valence-band top lies 0.02 eV below r²SCAN+rVV10's, and its conduction-band bottom 0.15 eV above r²SCAN+rVV10's, whose gap is 0.57 eV with the supercell's settings. Unless it is said below, a deep level stays put while those edges move, so its depth changes by that edge's shift.", "The level (+2/0) takes more than one electron at once (negative U), and there the charge +1 lies 0.24 eV higher.", "At a charge of +2, its 3 nearest As (at first 2.63 Å away) move about 0.2 Å outwards. At a charge of 0, its 3 nearest As (at first 2.63 Å away) move by up to 0.1 Å outwards and 0.5 Å inwards.", "These energies put the crystal 98 meV per atom above its competing phases of other formulas, so it is taken as level with them, which narrows the chemical potentials' range or fixes them.", "At a charge of +1 the defect can capture a hole from the valence-band top, which frees 0.44 eV. Its luminescence isn't settled, since with the atoms held the charge of +2 didn't stay on the defect, so these numbers are only for information. The atoms then move, by 7.4 amu^½ Å in mass-weighted distance, and give 0.41 eV to phonons, so the emission peaks at 0.03 eV. Of that relaxation, 0.03 eV is the correction for the cell's size, mostly for the ions' polarisation beyond it. The motion and its forces are only those within the cell. By the forces that set off that motion, the phonons' mean energy is 7 meV, and so the Huang–Rhys factor is 59. That makes the band 0.13 eV wide at half its height in the cold, and 0.35 eV at 300 K. The two states' parabolas cross 0.00 eV up, which is the classical barrier to capture without light. Any error in HSE06's gap passes into these energies. This capture is at the level (+2/+1), 0.44 eV above the valence-band top and 0.30 eV below the conduction-band bottom. That isn't among the levels above, since the state at a charge of +1 misses being stable by 0.24 eV where it comes nearest. In that state, with one unpaired electron and 50% of the atoms' spin on one As, its 3 nearest As (at first 2.63 Å away) move by up to 0.2 Å outwards and 0.3 Å inwards.", "No run was made at a negative charge, since the search stops where PBEsol shows no level of the defect's own for more electrons, so such a state isn't ruled out. That near the valence-band top, and at so high a charge, (+2/0) may not lie in the gap at all, given the error of the correction for the cell's size.", "No growth is in equilibrium with so unstable a crystal. Its own atoms' chemical potentials are on average 0.10 eV higher than those that are used, and one element's may be many times that, which would shift the formation energies, but not the levels.", "The remaining notes are on the crystal's structure and ground state.", "At its size, the gap in r²SCAN+rVV10 is typically 20 to 40% too narrow, by our tests, and can be under half the real one."]}, "run_times": {"this_property": ["Our DFT code, r²SCAN single point, 2 runs (9 atoms): 6 s (72 k-points) and 9 s (225 k-points) on 4 vCPUs (AMD EPYC).", "Our DFT code, r²SCAN single point with band energies, 4 runs (9 atoms, 144 k-points): from 9 s (bands at 30 k-points) to 15 s (bands at 97 k-points) on 4 vCPUs (AMD EPYC), summing to 47 s.", "Our DFT code, HSE06 single point with band energies (9 atoms, 98 k-points, bands at 6 k-points): 1.8 min on 16 vCPUs (AMD EPYC).", "Our DFT code, r²SCAN single point with band energies (9 atoms, 144 k-points, bands at 4 k-points): 8 s on 4 vCPUs (AMD EPYC).", "Our DFT code, r²SCAN DFPT Γ-point phonons, permittivity and Born charges with their ground state (9 atoms, 225 k-points, 900-point k-mesh for the density and further k-points of its own for the field's response): 2.1 min on 16 vCPUs (AMD EPYC).", "pydefect, finite-size charge corrections, 10 runs: 3 to 4 s each on 4 vCPUs (AMD EPYC), summing to 35 s.", "Its runs, timed or not, include those on the perfect crystal, and any on an element, but not those behind its hull of competing phases."]}}